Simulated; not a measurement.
{"formula": "CsAs3O8", "space_group": "C2/c", "property": "band gap", "method": {"name": "HSE06, without phonons or spin–orbit coupling, but for the values that name the coupling", "program": "dft"}, "structure": {"cell": {"a": 8.566, "b": 11.747, "c": 7.625, "beta": 112.7}, "sites": [["Cs", "4e", 0, 0.0763, 0.25], ["As", "4e", 0, 0.4311, 0.25], ["As", "8f", 0.1222, 0.3267, 0.9284], ["O", "8f", 0.1038, 0.3244, 0.68], ["O", "8f", 0.1131, 0.3417, 0.1707], ["O", "8f", 0.1403, 0.4896, 0.9272], ["O", "8f", 0.1504, 0.1734, 0.9702]], "relaxed_in": "r²SCAN", "starting_structure": "a measured one from the Crystallography Open Database"}, "values": {"band_gap_eV": 4.6, "gap_type": "direct", "valence_top_at": "Γ", "conduction_bottom_at": "Γ", "least_direct_gap_eV": 4.6, "band_gap_with_spin_orbit_eV": 4.61}, "ground_state": {"method": "r²SCAN", "program": "dft", "energy_above_hull_meV_per_atom": 0, "band_gap_eV": 3.35, "magnetic_order": "none"}, "notes_on_the_results": {"notes": ["The gap with spin–orbit coupling is HSE06's, plus the 0.01 eV that the coupling adds to the gap in r²SCAN on this structure."], "on_the_method": {"known_error": "In our tests on crystals other than halides to which it gave 4 to 6 eV, HSE06 missed 14 measured band gaps by 0.4 eV on average, nearly always too narrow, and 28 edges of absorption by as much, either way."}}, "run_times": {"this_property": ["HSE06 single point with band energies (24 atoms, 18 k-points, bands at 4 k-points): 22 s on 16 vCPUs (AMD EPYC).", "r²SCAN+SOC single point with band energies (24 atoms, 30 k-points, with a search for the band edges over many further k-points): 29 s on 16 vCPUs (AMD EPYC).", "Together these used 14 vCPU-minutes.", "Of these, the runs added for a study of the band edges with spin–orbit coupling (methods run: r²SCAN+SOC) used 7.7 vCPU-minutes.", "A calculation may also rest on runs that weren't added for it."]}}